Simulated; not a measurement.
{"formula": "Ca3(PO4)2", "space_group": "R-3m", "property": "Bader charges", "method": {"name": "r²SCAN, with Bader's analysis of the density", "program": "our DFT code", "known_error": "In our tests on over 100 crystals, our DFT code's and VASP's mean charges of an element differed by 0.01 e in the median, and by about 0.3 e at most, in perchlorates, where our DFT code's match a calculation with all the electrons."}, "notes": ["A Bader charge is not an oxidation state: in a salt it's usually smaller, and in an alloy it also counts how the atoms share the space.", "Our own script averages the atoms' charges, and gives any maximum of the density on a bond between two like atoms of a non-metal or metalloid to those atoms.", "The remaining notes are on the crystal's structure and ground state.", "The measured crystal that matches it was made under high pressure, and may be only metastable at normal pressure.", "A real form can lie above another if it is made at high pressure or temperature. DFT can also misrank two forms, as r²SCAN puts rutile above anatase, and hcp Co above bcc.", "The gap in r²SCAN is typically 20 to 30% too narrow, by our tests."], "structure": {"cell": {"a": 5.244, "c": 18.64}, "sites": [["Ca", "3a", 0, 0, 0], ["Ca", "6c", 0, 0, 0.2032], ["P", "6c", 0, 0, 0.4051], ["O", "6c", 0, 0, 0.3233], ["O", "18h", 0.1603, 0.8397, 0.567]], "relaxed_in": "r²SCAN", "starting_structure": "a measured one from the Crystallography Open Database"}, "values": {"mean_charges_e": {"Ca": 1.66, "P": 3.88, "O": -1.59}, "mean_basin_volumes_Å3": {"Ca": 11.6, "P": 2.6, "O": 13.5}}, "ground_state": {"method": "r²SCAN", "program": "our DFT code", "energy_above_hull_meV_per_atom": 15, "magnetic_order": "none"}, "notes_on_the_results": {"notes": ["The remaining notes are on the crystal's structure and ground state.", "The crystal lies 15 meV per atom above another structure of this formula, one from the Materials Project in space group R3."]}, "run_times": {"this_property": ["Our DFT code, r²SCAN single point with Bader charges (13 atoms, 245 k-points): 11 s on 4 vCPUs (AMD EPYC)."]}}